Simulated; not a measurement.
{"formula": "La2AuZn", "space_group": "Pmma", "property": "Bader charges", "method": {"name": "r²SCAN, with Bader's analysis of the density", "program": "our DFT code", "known_error": "In our tests on over 100 crystals, our DFT code's and VASP's mean charges of an element differed by 0.01 e in the median, and by about 0.3 e at most, in perchlorates, where our DFT code's match a calculation with all the electrons."}, "notes": ["Sites are numbered by element in the order of the structure's list, and are given only where an element's atoms differ by 0.05 e or more.", "A Bader charge is not an oxidation state: in a salt it's usually smaller, and in an alloy it also counts how the atoms share the space.", "Our own script averages the atoms' charges, and gives any maximum of the density on a bond between two like atoms of a non-metal or metalloid to those atoms.", "Electrons between the atoms, as in an electride, count as an atom's unless the density has a maximum there.", "The values leave out spin–orbit coupling."], "caution": "The crystal's structure or ground state is in some doubt; see the notes after the results.", "values": {"mean_charges_e": {"La": 1.32, "Au": -1.57, "Zn": -1.07}, "charges_of_unlike_sites_e": {"La1": 1.41, "La2": 1.23}, "mean_basin_volumes_Å3": {"La": 24.2, "Au": 31.6, "Zn": 26.8}}, "structure": {"cell": {"a": 5.302, "b": 3.784, "c": 10.638}, "sites": [["La", "2e", 0.25, 0, 0.1245], ["La", "2e", 0.25, 0, 0.628], ["Au", "2f", 0.25, 0.5, 0.8702], ["Zn", "2f", 0.25, 0.5, 0.3869]], "relaxed_in": "r²SCAN", "starting_structure": "a calculated one from the Alexandria database"}, "ground_state": {"method": "r²SCAN", "program": "our DFT code", "energy_above_hull_meV_per_atom": 24, "magnetic_order": "none"}, "notes_on_the_results": {"notes": ["The remaining notes are on the crystal's structure and ground state.", "Learned potentials relaxed some other structures of this formula and put them higher, and DFT didn't calculate them, so one may still be lower."]}, "run_times": {"this_property": ["Our DFT code, r²SCAN single point with Bader charges (8 atoms, 420 k-points): 32 s on 4 vCPUs (AMD EPYC)."]}}